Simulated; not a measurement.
{"material": "ZnO with Na on 16.7% of the cation sites and Al on 16.7% of the cation sites, stress-free", "series": ["ZnO with 8 Na on cation sites and 8 X on cation sites, in a cell of 48 formula units, stress-free: the element X changes", "ZnO with n Na on cation sites and n Al on cation sites, in a cell of 48 formula units, stress-free: the number n changes"], "method": "Plane-wave PAW DFT in our DFT code, with static nuclei, in a neutral periodic cell of 48 formula units, Zn32Na8Al8O48. Structures were searched with the learned potential PET-MAD, which also proposed the steps, and relaxed on r²SCAN+rVV10's forces at the k-point (¼, ¼, ¼). Values in r²SCAN, PBEsol and LDA are each relaxed again in that functional, on its own lattice, and HSE06's are single points on the r²SCAN+rVV10 structures. Energies, gaps and charges are taken on four k-points that include Γ, after a search for lower electronic states, which also tries spin in the main method, and in the others if the gap is narrow. A gap is between the last filled and the first empty level there, a defect's included. The smooth cutoff is centred at 570 eV, or 510 eV in HSE06. The cell's size and c/a are free, and it keeps its hexagonal or cubic shape. The cations are in one fixed quasi-random arrangement. Coordinations are Hoppe's effective ones, with their weighted bond lengths. The layered structure is the wurtzite's own cell, relaxed with each column's mean buckling held at zero, so it needn't be a minimum. Rock salt and zinc blende have a quasi-random arrangement of their own. Two cells' levels are lined up by the mean electrostatic potential at their O atoms. There is no vibrational, surface or interface energy.", "known_errors": ["The checks against measurements give mean differences, for r²SCAN+rVV10 unless another method is named. Our marks were set beforehand. A value's is in brackets, and changes between compositions or stresses have to be within 50% of their size, with 80% going the right way.", "The lattice constant a, against AlScN and GaScN films: 0.8% off on 13 values (mark 1%); the changes are 31% off; 9 of 9 go the right way. This met our marks.", "The ratio c/a, against AlScN, AlBN, GaScN and ZnMgO films: 0.9% off on 20 values (mark 1.5%); the changes are 33% off; 12 of 12 go the right way. This met our marks.", "The HSE06 gap, against AlScN, AlBN, AlYN and ZnMgO films: 12% off on 13 values (mark 10%); the changes are 39% off; 7 of 8 go the right way. This missed our marks.", "The dopant's share past which rock salt is lower than wurtzite, against where it first appears in films: 33% off on 4 values (mark 25%). This missed our marks. It's 49% against 35 to 40% in AlScN, 37% against 58% in ZnMgO, and 19% against 30% in AlCrN.", "Other dopants weren't checked, nor the effects of vacancies or strain.", "VASP's r²SCAN+rVV10 differs by 1% on 7 energies (of 339 meV per formula unit on average).", "In undoped crystals, on 33 energies (of 350 meV per formula unit on average), the differences from the RPA are 3% for r²SCAN+rVV10, 5% for r²SCAN, 9% for PBEsol, 6% for LDA and 4% for HSE06.", "A doped cell's stress-free phases are searched twice, the second time harder. So a lower form may remain.", "Another quasi-random arrangement of the dopants changed 36 energies between phases by 5% on average, and 27 meV per formula unit at most."], "energy_over_the_wurtzite_phase_meV_per_formula_unit": {"layered hexagonal (held flat)": {"r²SCAN+rVV10": 64.0, "r²SCAN": 76.9, "PBEsol": 73.0, "LDA": 62.6, "HSE06": 89.9, "methods_agree_on_the_sign": "yes"}, "rock salt": {"r²SCAN+rVV10": 9.7, "r²SCAN": 60.4, "PBEsol": 58.9, "LDA": 28.5, "HSE06": 110.3, "methods_agree_on_the_sign": "yes"}, "zinc blende": {"r²SCAN+rVV10": 2.6, "r²SCAN": 3.1, "PBEsol": 0.3, "LDA": -1.5, "HSE06": 5.4, "methods_agree_on_the_sign": "too close to tell"}}, "lowest_of_these": {"r²SCAN+rVV10": "wurtzite", "r²SCAN": "wurtzite", "PBEsol": "wurtzite or zinc blende (within 2 meV)", "LDA": "zinc blende or wurtzite (within 2 meV)", "HSE06": "wurtzite"}, "changes": {"from": "ZnO, stress-free", "the layered hexagonal (held flat) phase's energy over the wurtzite phase's, in meV per formula unit": {"r²SCAN+rVV10": -43.6, "r²SCAN": -41.9, "PBEsol": -48.7, "LDA": -61.8, "HSE06": -41.3, "methods_agree_on_the_sign": "yes"}, "the rock salt phase's energy over the wurtzite phase's, in meV per formula unit": {"r²SCAN+rVV10": -142.0, "r²SCAN": -145.5, "PBEsol": -165.3, "LDA": -188.2, "HSE06": -153.1, "methods_agree_on_the_sign": "yes"}, "the zinc blende phase's energy over the wurtzite phase's, in meV per formula unit": {"r²SCAN+rVV10": -14.8, "r²SCAN": -14.9, "PBEsol": -13.7, "LDA": -14.7, "HSE06": -17.5, "methods_agree_on_the_sign": "yes"}, "the wurtzite phase's gap, in eV": {"r²SCAN+rVV10": -0.14, "r²SCAN": -0.16, "PBEsol": -0.12, "LDA": -0.13, "HSE06": -0.32, "methods_agree_on_the_sign": "yes"}, "the wurtzite phase's last filled and first empty levels, in eV": {"HSE06": [0.53, 0.21]}}, "phases": {"wurtzite": {"search": "PET-MAD relaxed 51 starts, of which 51 kept this phase, and r²SCAN+rVV10 refined 2.", "r²SCAN+rVV10": {"a_A": 3.255, "c_A": 5.173, "c_over_a": 1.589, "mean_u": 0.383, "least_and_most_buckling_of_a_column_A": [0.34, 0.8], "volume_per_cation_site_A3": 23.73, "by_element": {"Zn": {"coordination": 3.8, "bond_A": 1.959, "bader_charge_e": 1.28}, "Na": {"coordination": 4.0, "bond_A": 2.192, "bader_charge_e": 0.85}, "Al": {"coordination": 3.9, "bond_A": 1.785, "bader_charge_e": 2.56}, "O": {"coordination": 3.4, "bond_A": 1.919, "bader_charge_e": -1.42}}}, "r²SCAN": {"a_A": 3.265, "c_A": 5.193}, "PBEsol": {"a_A": 3.262, "c_A": 5.2}, "LDA": {"a_A": 3.22, "c_A": 5.132}, "gap_eV": {"r²SCAN+rVV10": 1.07, "r²SCAN": 1.1, "PBEsol": 0.6, "LDA": 0.68, "HSE06": 2.25}}, "layered hexagonal (held flat)": {"r²SCAN+rVV10": {"a_A": 3.456, "c_A": 4.328, "c_over_a": 1.252, "mean_u": 0.5, "least_and_most_buckling_of_a_column_A": [0.0, 0.0], "volume_per_cation_site_A3": 22.38, "by_element": {"Zn": {"coordination": 4.3, "bond_A": 2.021, "bader_charge_e": 1.3}, "Na": {"coordination": 4.9, "bond_A": 2.204, "bader_charge_e": 0.85}, "Al": {"coordination": 4.4, "bond_A": 1.852, "bader_charge_e": 2.57}, "O": {"coordination": 4.0, "bond_A": 1.988, "bader_charge_e": -1.44}}}, "r²SCAN": {"a_A": 3.465, "c_A": 4.343}, "PBEsol": {"a_A": 3.464, "c_A": 4.353}, "LDA": {"a_A": 3.421, "c_A": 4.294}, "gap_eV": {"r²SCAN+rVV10": 1.4, "r²SCAN": 1.43, "PBEsol": 0.89, "LDA": 1.0, "HSE06": 2.63}, "last_filled_and_first_empty_levels'_shifts_from_the_wurtzite_phase_eV": {"HSE06": [-0.27, 0.1]}}, "rock salt": {"search": "PET-MAD relaxed 51 starts, of which 51 kept this phase, and r²SCAN+rVV10 refined 2.", "r²SCAN+rVV10": {"a_A": 4.245, "volume_per_cation_site_A3": 19.13, "by_element": {"Zn": {"coordination": 5.6, "bond_A": 2.117, "bader_charge_e": 1.32}, "Al": {"coordination": 5.7, "bond_A": 1.936, "bader_charge_e": 2.58}, "Na": {"coordination": 5.9, "bond_A": 2.239, "bader_charge_e": 0.85}, "O": {"coordination": 5.3, "bond_A": 2.081, "bader_charge_e": -1.45}}}, "r²SCAN": {"a_A": 4.26}, "PBEsol": {"a_A": 4.263}, "LDA": {"a_A": 4.205}, "gap_eV": {"r²SCAN+rVV10": 2.18, "r²SCAN": 2.16, "PBEsol": 1.47, "LDA": 1.73, "HSE06": 3.36}, "last_filled_and_first_empty_levels'_shifts_from_the_wurtzite_phase_eV": {"HSE06": [-0.66, 0.45]}}, "zinc blende": {"search": "PET-MAD relaxed 51 starts, of which 51 kept this phase, and r²SCAN+rVV10 refined 2.", "r²SCAN+rVV10": {"a_A": 4.559, "volume_per_cation_site_A3": 23.68, "by_element": {"Zn": {"coordination": 3.8, "bond_A": 1.96, "bader_charge_e": 1.27}, "Al": {"coordination": 4.0, "bond_A": 1.785, "bader_charge_e": 2.56}, "Na": {"coordination": 3.9, "bond_A": 2.181, "bader_charge_e": 0.85}, "O": {"coordination": 3.4, "bond_A": 1.921, "bader_charge_e": -1.42}}}, "r²SCAN": {"a_A": 4.573}, "PBEsol": {"a_A": 4.573}, "LDA": {"a_A": 4.513}, "gap_eV": {"r²SCAN+rVV10": 1.41, "r²SCAN": 1.45, "PBEsol": 0.93, "LDA": 1.01, "HSE06": 2.63}, "last_filled_and_first_empty_levels'_shifts_from_the_wurtzite_phase_eV": {"HSE06": [-0.43, -0.05]}}}, "r²SCAN+rVV10_structure_of_the_wurtzite_phase": {"cell_A": [[9.765, 0.0, 0.0], [0.0, 11.275, 0.0], [0.0, 0.0, 10.345]], "fractional_positions": {"Zn": "0.0003 0.9954 0.9984; 0.1731 0.2455 0.9963; 0.9995 0.1605 0.2479; 0.0024 0.9962 0.4967; 0.1690 0.2526 0.5011; 0.0047 0.1622 0.7481; 0.1709 0.4189 0.7452; 0.9888 0.6666 0.2497; 0.1672 0.9215 0.2476; 0.9998 0.4964 0.5091; 0.0004 0.6671 0.7523; 0.1616 0.9087 0.7510; 0.3312 0.1602 0.2429; 0.4932 0.4153 0.2531; 0.4967 0.2512 0.5024; 0.3284 0.4975 0.0081; 0.4993 0.7394 0.9968; 0.5048 0.9240 0.2403; 0.5290 0.7653 0.5065; 0.5048 0.9124 0.7596; 0.8403 0.2471 0.9959; 0.6701 0.1682 0.2493; 0.6653 0.0068 0.4989; 0.8371 0.2457 0.5037; 0.6635 0.1720 0.7482; 0.8368 0.4115 0.7484; 0.6720 0.4913 0.0008; 0.8265 0.9150 0.2535; 0.6628 0.4957 0.5054; 0.8339 0.7515 0.5065; 0.6753 0.6654 0.7559; 0.8327 0.9240 0.7467", "Na": "0.1613 0.4081 0.2456; 0.3266 0.0001 0.9753; 0.3319 0.9998 0.5016; 0.3397 0.1670 0.7446; 0.5001 0.4328 0.7575; 0.3349 0.6835 0.7532; 0.6624 0.0138 0.9900; 0.8273 0.7570 0.9925", "Al": "0.0005 0.4977 0.0019; 0.1666 0.7379 0.0075; 0.1543 0.7441 0.4949; 0.5021 0.2615 0.0070; 0.3325 0.6621 0.2526; 0.3218 0.5023 0.5017; 0.8321 0.4192 0.2503; 0.6646 0.6616 0.2574", "O": "0.9955 0.9918 0.1921; 0.1620 0.2292 0.1817; 0.0014 0.1647 0.4376; 0.1719 0.4271 0.4525; 0.0053 0.0001 0.6841; 0.1516 0.2599 0.6873; 0.0045 0.1664 0.9415; 0.1524 0.4233 0.9540; 0.9696 0.5011 0.1755; 0.1762 0.7315 0.1860; 0.0051 0.6647 0.4389; 0.1497 0.8872 0.4308; 0.9996 0.5025 0.6972; 0.1466 0.7496 0.6627; 0.0250 0.6477 0.9547; 0.1456 0.8791 0.9461; 0.3331 0.9922 0.1968; 0.5063 0.2556 0.1830; 0.3341 0.1884 0.4274; 0.4808 0.4408 0.4415; 0.3309 0.9771 0.7145; 0.5195 0.2601 0.6790; 0.3535 0.1953 0.9561; 0.4977 0.4155 0.9767; 0.3410 0.5156 0.2003; 0.4992 0.7229 0.2140; 0.3011 0.6571 0.4279; 0.5179 0.9115 0.4262; 0.3173 0.5080 0.6681; 0.5256 0.7510 0.6832; 0.3183 0.6646 0.9672; 0.5049 0.8935 0.9448; 0.6718 0.0059 0.2001; 0.8337 0.2708 0.1929; 0.6697 0.1757 0.4365; 0.8380 0.4187 0.4224; 0.6655 0.0061 0.6889; 0.8388 0.2488 0.6919; 0.6575 0.2066 0.9434; 0.8511 0.4243 0.9465; 0.6801 0.5049 0.2088; 0.8126 0.7398 0.2094; 0.6732 0.6599 0.4288; 0.8330 0.9144 0.4446; 0.6928 0.5075 0.6839; 0.8395 0.7519 0.6945; 0.6527 0.6468 0.9425; 0.8437 0.9326 0.9266"}}, "run_times": ["one phase's search with PET-MAD, and its r²SCAN+rVV10 relaxations in our DFT code, 6 runs (96 atoms): 189 to 390 s each on 8 vCPUs (Intel Xeon).", "one route's r²SCAN+rVV10 relaxations and elastic bands in our DFT code, with starts and steps from PET-MAD (96 atoms): 2,668 s on 8 vCPUs (Intel Xeon).", "r²SCAN+rVV10 single points in our DFT code, with a search for lower electronic states and Bader charges (96 atoms): 490 s on 8 vCPUs (AMD EPYC 9755).", "the phases, bands and saddle relaxed again in r²SCAN, in our DFT code, with steps from PET-MAD (96 atoms): 514 s on 8 vCPUs (AMD EPYC).", "r²SCAN single points in our DFT code, with a search for lower electronic states (96 atoms): 149 s on 8 vCPUs (AMD EPYC).", "the phases, bands and saddle relaxed again in PBEsol, in our DFT code, with steps from PET-MAD (96 atoms): 403 s on 8 vCPUs (AMD EPYC).", "PBEsol single points in our DFT code, with a search for lower electronic states (96 atoms): 245 s on 8 vCPUs (AMD EPYC 9755).", "the phases, bands and saddle relaxed again in LDA, in our DFT code, with steps from PET-MAD (96 atoms): 579 s on 8 vCPUs (AMD EPYC).", "LDA single points in our DFT code, with a search for lower electronic states (96 atoms): 273 s on 8 vCPUs (AMD EPYC).", "HSE06 single points in our DFT code, with a search for lower electronic states (96 atoms): 40 s on one H100."]}